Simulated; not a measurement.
{"formula": "TiTaMoRu", "space_group": "F-43m", "property": "Bader charges", "method": {"name": "r²SCAN, with Bader's analysis of the density", "program": "our DFT code", "known_error": "In our tests on over 100 crystals, our DFT code's and VASP's mean charges of an element differed by 0.01 e in the median, and by about 0.3 e at most, in perchlorates, where our DFT code's match a calculation with all the electrons."}, "notes": ["A Bader charge is not an oxidation state: in a salt it's usually smaller, and in an alloy it also counts how the atoms share the space.", "Our own script averages the atoms' charges, and gives any maximum of the density on a bond between two like atoms of a non-metal or metalloid to those atoms.", "Electrons between the atoms, as in an electride, count as an atom's unless the density has a maximum there.", "The values leave out spin–orbit coupling."], "structure": {"cell": {"a": 6.29}, "sites": [["Ti", "4a", 0, 0, 0], ["Ta", "4b", 0.5, 0.5, 0.5], ["Mo", "4c", 0.25, 0.25, 0.25], ["Ru", "4d", 0.75, 0.75, 0.75]], "relaxed_in": "r²SCAN", "starting_structure": "a calculated one from the Alexandria database"}, "values": {"mean_charges_e": {"Ti": 1.34, "Ta": 0.81, "Mo": -0.63, "Ru": -1.52}, "mean_basin_volumes_Å3": {"Ti": 9.6, "Ta": 14.7, "Mo": 18.0, "Ru": 19.9}}, "ground_state": {"method": "r²SCAN", "program": "our DFT code", "energy_above_hull_meV_per_atom": 80, "magnetic_order": "none"}, "run_times": {"this_property": ["Our DFT code, r²SCAN single point with Bader charges (4 atoms, 15×15×15 k-mesh): 18 s on 4 vCPUs (AMD EPYC)."]}}